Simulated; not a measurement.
{"formula": "Y3PtAl5", "space_group": "P-62m", "property": "optical response and colour of a metal", "method": {"name": "r²SCAN", "program": "dft", "known_error": "In our tests on 21 metals, its reflectance near 633 nm missed the measured one by 4 percentage points in the median, but by 19 to 28 in copper, TiN and AuAl₂, and in an earlier test by 38 in VN."}, "notes": ["The spectrum is that of independent particles, without local fields or spin–orbit coupling. The free electrons' damping isn't calculated, but taken as 0.1 eV. The transitions between bands are smeared by 0.1 eV, and their lifetimes, which would smooth peaks and dips, are left out.", "A reflectance is a flat surface's at normal incidence, and the colour is that of its mirror reflection in daylight. They and ε are means over polarisations. The film is free-standing and has that mean ε, and the sunlight is AM1.5G. The sphere is far smaller than the wavelength, and a value for a range is a mean over photon energy.", "The lowest plasmon is taken as the first energy at which ε₁ rises through zero with an ε₂ under 2, or under 5 if that zero is sharp. The strongest peak of energy loss can lie far higher. Over 8 eV ε₁ often grazes zero, so the plasmon can be many eV wide, and another zero could have counted. Its energy hasn't been tested against measurement."], "structure": {"cell": {"a": 7.029, "c": 4.326}, "sites": [["Y", "3f", 0.4136, 0, 0], ["Pt", "1a", 0, 0, 0], ["Al", "2d", "1/3", "2/3", 0.5], ["Al", "3g", 0.7685, 0, 0.5]], "relaxed_in": "r²SCAN", "starting_structure": "a guess, made by putting other elements into another crystal's structure, and relaxing or resizing it with learned potentials"}, "values": {"unscreened_plasma_energy_of_free_electrons_eV": 3.02, "polarisation_of_plasmon_and_onset": "none, as they are those of the mean ε", "lowest_plasmon_eV": 14.5, "interband_onset_eV": null, "reflectance_percent": {"450 nm": 49, "550 nm": 54, "633 nm": 54, "650 nm": 54}, "permittivity_at_633_nm": {"ε1": 4.0, "ε2": 23}, "interband_ε2": {"0.5 eV": 31, "0.75 eV": 30, "1 eV": 25, "1.25 eV": 20, "1.5 eV": 22, "2 eV": 23, "3 eV": 14, "5 eV": 8.1}, "colour_CIELAB": {"L*": 79, "a*": -2, "b*": 4, "C*": 4}, "sunlight_absorbed_by_an_opaque_piece_percent": 47, "daylight_through_a_10_nm_film_percent": 20, "width_of_hyperbolic_range_eV": 0.0, "absorption_of_a_small_sphere_in_water_um2_per_um3": {"400 to 700 nm": 14, "700 to 1350 nm": 4.9}, "mean_interband_ε2_from_800_to_2500_nm": 25}, "ground_state": {"method": "r²SCAN", "program": "dft", "energy_above_hull_meV_per_atom": 0, "magnetic_order": "none"}, "notes_on_the_results": {"notes": ["The mean ε₁ first rises through zero at 0.62 eV, but with an ε₂ of 34 that is too damped to count as a plasmon. The lowest zero that is sharp, or has little loss, is the plasmon at 14.50 eV.", "Up to 8 eV, the mean ε₂ of the transitions between bands has a local peak of 26 at 1.8 eV. It is already over 1 at 0.3 eV, the lowest energy that is looked at, so no onset is given. A clear window, in which it stays under 1 just above the plasmon, is looked for only where the plasmon lies under 5 eV.", "At 633 nm, depending on the polarisation, it reflects 57% across c and 47% along c, a contrast of 9 points by the unrounded values.", "The absorption of a small sphere of it in water has no strong, clear peak between 0.5 and 5 eV, but rises to 65 μm² per μm³ by 5 eV. The sphere's plasmon needs ε₁ near −3.5 and a small ε₂.", "From 2.14 eV to 4.16 eV, ε₁ is negative for one polarisation and positive for another, and that is the widest of several such stretches. But to count as hyperbolic it has to be larger in size than ε₂ in both, and no such range is 0.05 eV wide. Within that stretch it comes nearest at 2.69 eV, where ε is −4.1 + 14i across c and 3.9 + 14i along c."]}, "run_times": {"this_property": ["r²SCAN single point with independent-particle optics (9 atoms, 360 k-points, 74 empty bands, k·p interpolation between the k-points): 8.2 min on 4 vCPUs (AMD EPYC)."]}}